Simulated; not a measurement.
{"property": "capture of carriers at a defect's level", "host": "Hf₀.₅Zr₀.₅O₂ in hafnia's polar orthorhombic form, with Hf and Zr in alternate (001) planes", "formula": "HfZrO4", "space_group": "Pc", "defect": "Ta on a site of Hf next to Y on a site of Zr", "symbol": "Ta_Hf–Y_Zr", "level": "(-1/-2)", "method": "Every value is calculated by DFT, and not measured, in our plane-wave PAW DFT code. Each is under its method's name: the screened hybrid HSE06; DD-r²SCAN, which is r²SCAN with a share of 1/ε∞ = 0.205 of unscreened exact exchange; the middle-range hybrid HISS; or plain r²SCAN, whose gap is too narrow. The cell has 144 sites, on r²SCAN's lattice, with one mean-value k-point and smooth cutoffs centred on 510 eV (HSE06 and HISS) and 540 eV (DD-r²SCAN and r²SCAN). Each charge's start came from a search of many sites, shapes and spins in r²SCAN and HSE06, on an earlier build. HSE06 relaxed those starts. To find two states that a downhill path joins, one charge's structure is then given the other charge and relaxed. Each method relaxed both states at those spins, and followed each along the line through the minima, with closed shells kept unpolarised. Lower electronic states were searched for at both minima's structures, and not at the other points. The points take a looser SCF tolerance than the default, which moved a test's energy by under 0.2 meV. Where the carrier leaves its orbital on the defect, the difference of the two curves is extended as a straight line. Levels have Kumagai and Oba's correction (Phys. Rev. B 89, 195205), and count from that method's own band edges. The ions beyond the cell are added, as a second vibration that a point charge displaces, to the relaxation energies, Huang–Rhys factors, light, barriers and cross-sections. Cross-sections follow Alkauskas, Yan and Van de Walle (Phys. Rev. B 90, 075202), on each method's anharmonic curves. All take HSE06's electron–phonon coupling with the bands within 26 meV of the edge, uncorrected for the cell's charge, and a point charge's Sommerfeld factor at HSE06's harmonic mean mass. That analysis is by our own code. There is no spin–orbit coupling, dispersion term, vibrational entropy or narrowing of the gap by vibrations.", "lab_check": {"result": "This kind missed most of the marks that were set before it was compared with measurements. Only its levels passed. The figures are HSE06's, mostly for Si, Ge and GaN, and no gate oxide or silicon nitride was checked.", "levels": "Passed in HSE06 and DD-r²SCAN, and missed in the other two. 55 of 57 were found, and missed by 0.13 eV on average (10% of the gap), and by up to 0.67. DD-r²SCAN's missed by 0.13, HISS's by 0.18 and r²SCAN's by 0.28. Differences within a host missed by 0.14 eV, which is 90% of their mean size, though those over 0.2 eV had the right sign in 93% of pairs. The only three in oxides (Ga₂O₃ and ZnO) were all about 0.4 eV too shallow (34 to 71% of their depth). HSE06's gaps of GaN and AlN are 8% too narrow, and the other hybrids' 5 to 16% too wide. Oxides' gaps may be further off.", "relaxation_energies": "Missed. 20 were too large by 0.17 eV on average (53% of the measured mean), as an offset and not a factor, and the other hybrids' were larger still. In GaN about 0.07 eV of that comes from how the measured ones are defined. Changes within a host were good to 28%, and those over 0.1 eV had the right sign in 96% of pairs. Ten phonon energies were 37% too low, largely as they leave out the ions beyond the cell.", "light": "Missed. All 16 energies were too low, by 0.45 eV on average (17%; DD-r²SCAN's missed by 12% and HISS's by 11%) and by up to 1.3 in ZnO, though changes over 0.2 eV within a host all had the right sign. Ten widths in GaN were within 11% on average, but their order was unreliable.", "cross_sections": "Missed badly. 30 of 44 got a value. The 16 that release under three times their relaxation energy were off by a median factor of 10, and by up to 10⁵. The other 14 were off by a median factor of about 6,000, and by up to 10¹⁰ or more, nearly all too low, as were all 7 at attractive centres.", "barriers": "Missed. The cross-sections' own had a value for only 11, which missed by 0.02 eV on average, or as much as their size. Of the 16 classical barriers on the curves, 8 were under 0.1 eV, and the rest were 0.12 to 2.3 eV. So a high barrier or a small cross-section here doesn't show that the real capture is slow."}, "known_error": "A random sample, of 69 levels of 25 defects, was repeated in HSE06 in a cell about twice as large, at one k-point. In gaps over 2 eV the levels moved by 0.3% of the gap on average, the relaxation energies by 1.5% of their mean and the barriers by 5% of theirs. In narrower gaps those were 1.3%, 7% and 27%, the last mostly in a few cases. Cross-sections typically moved under twofold, but at worst by over 10⁵ (in Ge). By the later, fuller set of those repeats, about one in nine distances between the minima, and one in seven Huang–Rhys factors, moved by 10% or more. Searching 26 crossings in all coordinates changed their barriers by about 20% of their mean, and lowered 5 by over 0.1 eV. In a small cell, VASP's HSE06 repeated 172 sums of the two relaxation energies to 0.3% of their mean in the wider gaps, and to 0.5% in the narrower. In one more it ended in another electronic state, and was 55% higher. A barrier that rests on an extended curve is rough. Searching 61 defects again, with three times the random moves, found a lower state at 7 of their 183 stable charges (4%).", "definitions": "Q is the mass-weighted distance along the straight line from the higher charge's minimum (x = 0) to the lower's (x = 1). A charge's relaxation energy is its energy at the other's structure above its own minimum. Its phonon energy is from the cell's curvature along Q about that minimum, and its Huang–Rhys factor counts the phonons in its relaxation. A barrier on the curves is the least classical energy at which the two states meet, with the carrier at its band's edge. Tunnelling or a crossing off the line can make a real activation energy far lower, and a repulsive centre's field adds to it. Marcus's is (released − λ)²/4λ, for the mean relaxation energy λ, where the two are within twofold. A capture is inverted if it releases more than the final charge's relaxation energy. Light's energies are vertical ones, between the level and that band's edge. They're given where they lie in the gap and both charges keep the carrier on the defect, and don't show that it glows. A width is at half height, for a Gaussian. It takes one vibration along the line for all those in the cell, and so is narrower than they would give wherever soft and stiff ones both take part. A cross-section is for direct capture by many phonons alone, into one final structure, and is the coefficient over √(3kT/m), with the density-of-states mass. It leaves out capture through excited or hydrogen-like states, other vibrations, Auger capture and light, so a real one can be far larger. The carrier is taken to be in its band, though many oxides trap holes by themselves. A host's atom between the sites, with an empty site beside it, has sometimes just swung aside by about 1 Å, with its bonds whole. A small v is a vacancy.", "notes_with_values_in_HSE06_unless_they_name_another_method": ["In this host HSE06 traps a hole with no defect, about 0.35 eV from its band's edge. So a defect binds one only by as much as its level is deeper than that.", "Some of these results are doubtful; see the notes after them."], "band_gap_eV": {"HSE06": 5.62, "DD-r²SCAN": 6.33, "HISS": 6.49, "r²SCAN": 4.47}, "level_above_valence_band_eV": {"HSE06": 5.27, "DD-r²SCAN": 5.74, "HISS": 6.14, "r²SCAN": 4.43}, "distance_between_the_minima_u½Å": {"HSE06": 6.22, "DD-r²SCAN": 6.32, "HISS": 6.21, "r²SCAN": 6.15}, "longest_move_of_an_atom_Å": {"HSE06": 0.38, "DD-r²SCAN": 0.39, "HISS": 0.38, "r²SCAN": 0.37}, "part_of_each_relaxation_energy_from_ions_beyond_the_cell_eV": 0.29, "states": [{"charge": -1, "net_spin_μB": 1, "structure_in_HSE06": "One Ta lies on a 7-fold site of Hf, with 7 O at 1.96 to 2.28 Å. One Y lies on a 7-fold site of Zr, with 7 O at 2.15 to 2.38 Å. Those two atoms are 3.67 Å apart.", "relaxation_energy_eV": {"HSE06": 1.37, "DD-r²SCAN": 1.44, "HISS": 1.59, "r²SCAN": 1.22}, "phonon_energy_meV": {"HSE06": 26, "HISS": 27, "r²SCAN": 25}, "Huang_Rhys_factor": {"HSE06": 45.0, "HISS": 52.0, "r²SCAN": 40.0}}, {"charge": -2, "net_spin_μB": 0, "structure_in_HSE06": "One Ta lies 0.42 Å from a 7-fold site of Hf, with 6 O at 2.01 to 2.22 Å. One Y lies on a 7-fold site of Zr, with 8 O at 2.14 to 2.68 Å. Those two atoms are 3.67 Å apart.", "relaxation_is_a_rough_one_from_an_extended_curve_in": "r²SCAN", "relaxation_energy_eV": {"HSE06": 1.09, "DD-r²SCAN": 1.19, "HISS": 1.2, "r²SCAN": 1.49}, "phonon_energy_meV": {"HSE06": 25, "HISS": 26, "r²SCAN": 23}, "Huang_Rhys_factor": {"HSE06": 36.0, "HISS": 38.0, "r²SCAN": 56.0}}], "electron_capture": {"reaction": "Ta_Hf–Y_Zr(-1) + e⁻ → Ta_Hf–Y_Zr(-2)", "centre": "repulsive", "energy_released_eV": {"HSE06": 0.35, "DD-r²SCAN": 0.59, "HISS": 0.35, "r²SCAN": 0.04}, "barrier_rests_on_an_extended_curve_in": "HSE06, HISS and r²SCAN", "Marcus's_barrier_eV": {"HSE06": 0.16, "DD-r²SCAN": 0.1, "HISS": 0.19, "r²SCAN": 0.32}, "absorbed_light_that_frees_the_carrier_eV": {"HSE06": 1.72, "DD-r²SCAN": 2.03, "HISS": 1.94, "r²SCAN": 1.26}, "direct_multiphonon_cross_section_at_300_K_cm²": {"HSE06": 7.6e-22, "HISS": 4.1e-23, "r²SCAN": 9e-23}, "its_range_among_the_hybrids_in_decades": 1.3, "in_HSE06": {"coupling_eV_per_u½Å": 0.019, "coupling_taken_at": "Ta_Hf–Y_Zr(-2)", "Sommerfeld_factor_at_300_K": 0.015, "coefficient_at_300_K_cm³_per_s": 6.6e-15, "cross_section_cm²": {"150 K": "under 1e-24", "450 K": 6.8e-20}, "its_activation_energy_near_300_K_eV": 0.34}}, "hole_capture": {"reaction": "Ta_Hf–Y_Zr(-2) + h⁺ → Ta_Hf–Y_Zr(-1)", "centre": "attractive", "energy_released_eV": {"HSE06": 5.27, "DD-r²SCAN": 5.74, "HISS": 6.14, "r²SCAN": 4.43}, "barrier_on_the_curves_eV": {"HSE06": "over 2.5", "HISS": "over 2.5", "r²SCAN": "over 2.5"}, "Marcus's_barrier_eV": {"HSE06": "over 2.5", "DD-r²SCAN": "over 2.5", "HISS": "over 2.5", "r²SCAN": 1.75}, "emitted_light_eV": {"HSE06": 3.9, "DD-r²SCAN": 4.3, "HISS": 4.55, "r²SCAN": 3.21}, "its_width_at_0_K_eV": {"HSE06": 0.46, "HISS": 0.48, "r²SCAN": 0.45}, "doubts_on_the_cross_section": "In HSE06 the capture releases over three times its relaxation energy, where one vibration gives far too little, and other routes usually take over. An attractive centre often captures much faster through its hydrogen-like states.", "direct_multiphonon_cross_section_at_300_K_cm²": {"HSE06": "under 1e-24", "HISS": "under 1e-24", "r²SCAN": "under 1e-24"}, "in_HSE06": {"coupling_eV_per_u½Å": 0.0082, "coupling_taken_at": "Ta_Hf–Y_Zr(-2)", "Sommerfeld_factor_at_300_K": 18.0}}, "agreement_between_methods": {"the_level_lies": {"in the gap's upper half": "HSE06, DD-r²SCAN, HISS and r²SCAN"}, "the_lower_barrier_on_the_curves_is": {"the electron's": "HSE06, HISS and r²SCAN"}, "the_electron's_capture_is": {"not inverted": "HSE06, DD-r²SCAN, HISS and r²SCAN"}, "the_hole's_capture_is": {"inverted": "HSE06, DD-r²SCAN, HISS and r²SCAN"}, "range_of_λ_among_the_hybrids_as_percent_of_its_mean": 12}, "atoms_in_HSE06": {"orbital_that_takes_the_carrier": "By Löwdin's projections at x = 0.5 and one k-point, which can make like atoms differ, it has 47% on Ta1 (mostly d) and 18% on Zr1 (mostly d), and 5% on the half of the atoms that is furthest from the defect.", "bonds_and_near_distances_that_change_most_Å_from_-1_to_-2": ["O10–Ta1 2.283 → 2.892", "O4–Y1 3.121 → 2.681", "Zr2–O7 2.289 → 2.114", "O3–Ta1 2.099 → 2.217", "O10–Zr3 2.244 → 2.137", "Zr1–O13 2.140 → 2.236"], "columns": "atom | place at x = 0, in Å from the defect's middle | move to x = 1, in Å | moments at x = 0 and 1, in μB | Bader charges likewise", "nearest_atoms": ["Ta1 | 0.16 -1.33 1.25 | 0.31 0.09 0.19 | 0.69 0.00 | 2.68 2.39", "Y1 | -0.16 1.33 -1.25 | 0.06 -0.06 0.07 | 0.01 0.00 | 2.27 2.28", "O1 | -0.82 0.28 0.71 | 0.11 0.01 0.15 | 0.02 0.00 | -1.36 -1.37", "O2 | 0.67 -0.30 3.01 | -0.15 -0.09 0.26 | 0.01 0.00 | -1.35 -1.35", "O3 | -1.25 -2.28 2.48 | 0.03 0.01 -0.05 | 0.02 0.00 | -1.38 -1.38", "O4 | 1.84 -0.30 0.50 | -0.12 0.21 -0.27 | 0.02 0.00 | -1.38 -1.39", "O5 | 1.20 -2.71 0.00 | -0.04 0.12 0.06 | 0.03 0.00 | -1.38 -1.40", "O6 | 0.74 -0.41 -2.14 | -0.01 -0.02 -0.06 | 0.01 0.00 | -1.38 -1.38", "O7 | 1.38 -2.65 2.48 | -0.08 -0.21 0.09 | 0.01 0.00 | -1.38 -1.38", "O8 | 1.25 2.43 0.04 | 0.00 0.07 0.00 | 0.00 0.00 | -1.40 -1.39", "O9 | -2.02 0.32 -2.09 | 0.02 -0.01 0.03 | 0.00 0.00 | -1.37 -1.38", "O10 | -1.45 -2.31 -0.04 | -0.15 -0.15 -0.13 | 0.02 0.00 | -1.38 -1.35", "O11 | -1.30 2.80 -2.60 | 0.01 -0.02 0.01 | 0.00 0.00 | -1.41 -1.41", "O12 | -1.48 2.75 0.04 | 0.00 -0.04 0.01 | 0.00 0.00 | -1.40 -1.40", "Zr1 | 2.44 -1.31 3.78 | -0.05 -0.01 -0.08 | 0.01 0.00 | 2.73 2.47", "Zr2 | -0.21 -3.67 3.77 | -0.03 -0.01 -0.01 | 0.01 0.00 | 2.74 2.73", "Zr3 | -0.20 -3.67 -1.30 | -0.04 0.01 0.02 | 0.01 0.00 | 2.74 2.74", "Zr4 | -0.20 1.36 3.79 | -0.04 0.04 0.04 | 0.02 0.00 | 2.73 2.72", "O13 | 1.86 -0.30 5.58 | 0.00 0.00 0.04 | 0.00 0.00 | -1.38 -1.38"]}, "curves_in_HSE06": {"columns": "x | Q in u½Å | the cell's energy in eV above its own minimum, of Ta_Hf–Y_Zr(-1) | of Ta_Hf–Y_Zr(-2). Brackets mark a point that the curve leaves out, as one charge's electrons are changing their state there or before it, and a dash one that wasn't obtained.", "points": ["-0.77 | -4.78 | 2.651 | –", "-0.59 | -3.68 | 1.434 | (2.268)", "-0.41 | -2.52 | 0.618 | (1.475)", "-0.26 | -1.62 | 0.242 | (1.096)", "0.00 | 0.00 | 0.000 | (0.806)", "0.25 | 1.55 | 0.173 | (0.745)", "0.50 | 3.11 | 0.345 | 0.500", "0.75 | 4.66 | 0.589 | 0.157", "1.00 | 6.22 | 1.087 | 0.000", "1.25 | 7.76 | 1.927 | 0.197", "1.43 | 8.86 | 2.780 | 0.619", "1.62 | 10.10 | 4.018 | 1.417", "1.83 | 11.36 | 5.599 | 2.616"]}, "host_crystal": {"primitive_cell_Å": ["0.0000 5.0511 0.0000", "-0.0077 0.0000 5.0781", "5.2654 0.0000 -0.0080"], "supercell_matrix": [[-2, 1, -1], [1, -2, -1], [-1, -2, 1]], "nearest_image_Å": 12.5, "means_over_directions_in_r²SCAN": {"optical_permittivity": 4.88, "static_permittivity": 23.6, "mean_longitudinal_optical_phonon_meV": 83}, "masses_of_one_band_and_valley_in_HSE06": {"electron": {"density_of_states": 1.8, "harmonic_mean": 1.8}, "hole": {"density_of_states": 2.5, "harmonic_mean": 1.7}}}, "notes_on_the_results": {"notes_with_values_in_HSE06_unless_they_name_another_method": ["This Ta_Hf–Y_Zr(-1) lies 0.07 eV above the lowest that was found at that charge, and so is metastable. The level between the two charges' lowest states is at 5.34 eV from the valence band's edge.", "Ta_Hf–Y_Zr(-2) is never the lowest charge (a negative U), by at least 0.09 eV: -1 and -3 are equal at 5.25 eV from the valence band's edge.", "In the search for starts Ta_Hf–Y_Zr(-2) had another spin within 0.1 eV, so its spin is undecided.", "In r²SCAN the search's lowest Ta_Hf–Y_Zr(-2) had a net spin of 2 μB, but that method's values here are at HSE06's spin.", "At the other charge's structure Ta_Hf–Y_Zr(-2) has a lower electronic state than the one whose values are given: by 0.37 eV in HSE06 (net spin 2 μB), 0.52 eV in DD-r²SCAN (net spin 2 μB) and 0.52 eV in HISS (net spin 2 μB).", "In the search for starts this pair at -2 lay above its separated parts at every Fermi level, so there it isn't bound, and would last only while they can't move.", "In HSE06 and HISS the carrier changes its orbital on the defect between the minima. The curves keep to one orbital, so barriers beyond that change are less sure.", "In DD-r²SCAN the two states didn't keep one localised orbital and their own minima along the line, so there are no curves.", "In r²SCAN the curves leave out one or more points at or between the minima, from where the energy or slope breaks from their trend, so barriers beyond that are less sure."]}, "run_times": ["HSE06 relaxation and search for lower electronic states in our DFT code, 4 runs (144 atoms): 41 to 67 s each on one H100.", "HSE06 in our DFT code: both charges' relaxations, the points of both curves, and the searches for lower electronic states (144 atoms): 335 s on one H100.", "HSE06 relaxation of the perfect supercell, and band edges in the primitive cell, in our DFT code (144 atoms): 24 s on one H200.", "HSE06 electron–phonon couplings with the band edges in our DFT code (144 atoms): 72 s on one H100.", "DD-r²SCAN in our DFT code: both charges' relaxations, the points of both curves, and the searches for lower electronic states (144 atoms): 446 s on one H100.", "DD-r²SCAN relaxation of the perfect supercell, and band edges in the primitive cell, in our DFT code (144 atoms): 24 s on one H200.", "HISS in our DFT code: both charges' relaxations, the points of both curves, and the searches for lower electronic states (144 atoms): 403 s on one H100.", "HISS relaxation of the perfect supercell, and band edges in the primitive cell, in our DFT code (144 atoms): 34 s on one H200.", "r²SCAN in our DFT code: both charges' relaxations, the points of both curves, and the searches for lower electronic states (144 atoms): 1,363 s on 32 vCPUs (Intel Xeon 6975P-C).", "r²SCAN relaxation of the perfect supercell, and band edges in the primitive cell, in our DFT code (144 atoms): 17 s on 32 vCPUs (AMD EPYC)."]}